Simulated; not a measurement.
{"formula": "ZrO2", "space_group": "P4_2/nmc", "property": "point defect", "of": {"defect": "interstitial Li"}, "method": {"name": "r²SCAN supercell at one k-point, searched from several starting structures in PBEsol, corrected for its size, and set against HSE06's band edges, with the energies of the states that are stable or nearly so from a larger supercell of 144 atoms", "program": "VASP 6.6.1, with our DFT code for the band edges and the permittivity, and pydefect 0.10.1 for the correction", "known_error": "This sort of defect wasn't checked systematically, but donors' levels deeper than 0.1 eV were 0.4 eV from measured ones on average, and anion vacancies' 0.6 eV; formation energies were 0.5 eV off for Schottky and Frenkel pairs, nearly all in halides, and a like calculation of neutral oxygen vacancies was 0.8 eV off; those tests had no larger supercell."}, "notes": ["Charges from +1 to −1 were calculated, in a supercell of 60 atoms whose images lie 9.6 Å apart. There, at one mean-value k-point, away from Γ, VASP relaxed five defect structures with PBEsol, and then, with r²SCAN, the best at each charge that the defect held. A relaxation stops, often at its first step in the second functional, once it is predicted to gain under 4 meV more in the first or 8 meV in the second, and that gain is counted. One that runs out of steps may have up to 50 meV left. The size correction (after Kumagai and Oba) uses a static permittivity of 18 to 75 by axis.", "The remaining notes are on the crystal's structure and ground state.", "The gap in r²SCAN is typically 20 to 30% too narrow, by our tests."], "caution": "Some of these results are doubtful; see the notes after them.", "structure": {"origin_choice": 2, "cell": {"a": 3.601, "c": 5.228}, "sites": [["Zr", "2a", 0.75, 0.25, 0.75], ["O", "4d", 0.25, 0.25, 0.0532]], "relaxed_in": "r²SCAN", "starting_structure": "a calculated one from the Materials Project"}, "values": {"host_band_gap_eV": 5.71, "stable_charges": [1, 0], "further_charges_may_be_stable": true, "transition_levels": [{"charges": "+1/0", "above_valence_band_eV": 5.47, "below_conduction_band_eV": 0.23, "kind": "electron localised at the defect"}], "formation_energy_with_fermi_level_at_valence_band_top_eV": {"+1": -3.12, "0": 2.36}, "formation_energy_with_fermi_level_in_mid_gap_eV": -0.26, "growth_for_these_energies": {"favours_the_defect": "most", "chemical_potentials_from_elements_at_0_K_eV": {"Li": -0.63}, "in_equilibrium_with": ["solid ZrO (structure by analogy)", "solid Li₂ZrO₃ from the Materials Project"]}, "unpaired_electrons": {"+1": 0, "0": 1}, "capture_of_a_carrier": {"charge_before": 0, "captures": "hole", "zero_phonon_line_eV": 5.48, "relaxation_energy_eV": 0.86, "mean_phonon_energy_meV": 70, "huang_rhys_factor": 12.4, "classical_barrier_to_nonradiative_capture_eV": 6.18, "emission_peak_if_radiative_eV": 4.61, "emission_width_at_300_K_eV": 0.62}}, "ground_state": {"method": "r²SCAN", "program": "our DFT code", "energy_above_hull_meV_per_atom": 27, "magnetic_order": "none"}, "notes_on_the_results": {"notes": ["Aligned by the mean electrostatic potential, HSE06's valence-band top lies 0.73 eV below r²SCAN's, and its conduction-band bottom 0.39 eV above r²SCAN's, whose gap is 4.59 eV with the supercell's settings. Unless it is said below, a deep level stays put while those edges move, so its depth changes by that edge's shift.", "With r²SCAN, VASP also relaxed the states that are stable or nearly so in a larger supercell, of 144 atoms whose images lie 12.7 Å apart, and corrected them likewise. That changed their energies by −0.06 eV at +1, 0.00 eV at 0 with the electron trapped and −0.02 eV at 0 with the electron trapped in another way. The results include those changes, while the structures, the relaxation that follows a capture and any other state's energy are the first cell's. Counting from the valence-band top, the first cell alone gave (+1/0) at 5.44 eV.", "At the level (+1/0) the electron is localised on a single Zr (one with 8 O neighbours). Its energy is taken from the orbital that it fills, in the distorted cell with that orbital empty, since r²SCAN would spread it out, and moves with the conduction-band bottom from r²SCAN to HSE06. It isn't known whether the defect can turn negative, since no starting structure put a second electron into the first one's distortion.", "At a charge of +1, it has 4 O at 1.93 Å. At a charge of 0 the defect has the localised electron. 74% of its orbital is on one Zr. The Zr's 8 bonds to O, of 2.05 to 2.47 Å, lengthen by between 0.02 and 0.11 Å.", "From its element at 0 K, whatever else that would form, it costs 0.63 eV less.", "At a charge of 0 the defect can capture a hole from the valence-band top, which frees 5.48 eV. The atoms then move, by 1.8 amu^½ Å in mass-weighted distance, and give 0.86 eV to phonons, so the emission peaks at 4.61 eV. Of that relaxation, 0.34 eV is the correction for the cell's size, mostly for the ions' polarisation beyond it. The motion and its forces are only those within the cell. By the forces that set off that motion, the phonons' mean energy is 70 meV, and so the Huang–Rhys factor is 12. That makes the band 0.58 eV wide at half its height in the cold, and 0.62 eV at 300 K. The two states' parabolas cross 6.2 eV up, which is the classical barrier to capture without light. Any error in HSE06's gap passes into these energies. Stiff modes rule the phonons' mean energy, so the Huang–Rhys factor is a lower bound. The hole is taken from its band's edge, though by this method it first traps itself in this crystal, by 0.48 eV, which would lower the zero-phonon line by as much. In our tests in GaN, this method's emission peaks were 0.15 to 0.9 eV too low.", "O₂ is taken as no richer than at 1000 K and 1 bar, and all else is at 0 K. With the Fermi level less than 3.12 eV above the valence-band top its energy is below zero, so it would form until it had pushed the Fermi level back.", "Only the nearest neighbours are listed, so longer bonds may be left out. HSE06 often makes so wide a gap too narrow, by a few tenths of an eV or, in the widest, by over 2 eV, so levels may lie further from one edge or both than is given, and one just inside the true gap may be missed. The edges' error also passes into the formation energies of charged states, and of those with a shallow or localised carrier.", "The remaining notes are on the crystal's structure and ground state.", "The crystal lies 27 meV per atom above another structure of this formula, a measured one (COD 2300296) in space group P2_1/c."]}, "run_times": {"this_property": ["Our DFT code, r²SCAN single point (6 atoms, 150 k-points): 6 s on 4 vCPUs (Intel Xeon).", "Our DFT code, HSE06 single point with band energies (6 atoms, 72 k-points, bands at 4 k-points): 11 s on 16 vCPUs (AMD EPYC).", "Our DFT code, r²SCAN single point with band energies (6 atoms, 256 k-points, bands at 4 k-points): 9 s on 4 vCPUs (Intel Xeon).", "Our DFT code, r²SCAN DFPT Γ-point phonons, permittivity and Born charges with their ground state (6 atoms, 150 k-points, further k-points of its own for the field's response): 19 s on 4 vCPUs (AMD EPYC).", "pydefect, finite-size charge corrections, 15 runs: 2 to 4 s each on 4 vCPUs, summing to 34 s.", "Its runs, timed or not, include those on the perfect crystal, and any on an element, but not those behind its hull of competing phases."]}}